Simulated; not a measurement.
{"formula": "Zr6GaSn", "space_group": "Pm-3", "property": "optical response and colour of a metal", "method": {"name": "r²SCAN", "program": "dft", "known_error": "In our tests on 21 metals, its reflectance near 633 nm missed the measured one by 4 percentage points in the median, but by 19 to 28 in copper, TiN and AuAl₂, and in an earlier test by 38 in VN."}, "notes": ["The spectrum is that of independent particles, without local fields or spin–orbit coupling. The free electrons' damping isn't calculated, but taken as 0.1 eV. The transitions between bands are smeared by 0.1 eV, and their lifetimes, which would smooth peaks and dips, are left out.", "A reflectance is a flat surface's at normal incidence, and the colour is that of its mirror reflection in daylight. They and ε are means over polarisations. The film is free-standing and has that mean ε, and the sunlight is AM1.5G. The sphere is far smaller than the wavelength, and a value for a range is a mean over photon energy.", "These are the figures of the magnetic order that is given, and can change much with that order. The plasma energy and colour can be far off if the moments are false.", "The lowest plasmon is taken as the first energy at which ε₁ rises through zero with an ε₂ under 2, or under 5 if that zero is sharp. The strongest peak of energy loss can lie far higher. Over 8 eV ε₁ often grazes zero, so the plasmon can be many eV wide, and another zero could have counted. Its energy hasn't been tested against measurement."], "caution": "The crystal's structure or ground state is in some doubt; see the notes after the results.", "structure": {"cell": {"a": 5.57}, "sites": [["Zr", "6f", 0.2459, 0, 0.5], ["Ga", "1a", 0, 0, 0], ["Sn", "1b", 0.5, 0.5, 0.5]], "relaxed_in": "r²SCAN", "starting_structure": "a calculated one from the Alexandria database"}, "values": {"unscreened_plasma_energy_of_free_electrons_eV": 3.58, "lowest_plasmon_eV": 16.22, "interband_onset_eV": null, "reflectance_percent": {"450 nm": 54, "550 nm": 58, "633 nm": 60, "650 nm": 60}, "permittivity_at_633_nm": {"ε1": -5.6, "ε2": 21}, "interband_ε2": {"0.5 eV": 123, "0.75 eV": 64, "1 eV": 39, "1.25 eV": 37, "1.5 eV": 28, "2 eV": 21, "3 eV": 12, "5 eV": 8.2}, "plasmonic_quality_−ε1/ε2_at_633_nm": 0.26, "colour_CIELAB": {"L*": 81, "a*": 0, "b*": 4, "C*": 4}, "sunlight_absorbed_by_an_opaque_piece_percent": 36, "daylight_through_a_10_nm_film_percent": 23, "absorption_of_a_small_sphere_in_water_um2_per_um3": {"400 to 700 nm": 17, "700 to 1350 nm": 4.5}, "mean_interband_ε2_from_800_to_2500_nm": 52}, "ground_state": {"method": "r²SCAN", "program": "dft", "energy_above_hull_meV_per_atom": 66, "magnetic_order": "ferromagnetic"}, "notes_on_the_results": {"notes": ["With the transitions between bands, the lowest plasmon lies at 16.22 eV, where the mean ε₁ rises through zero and ε₂, with the free electrons' part, is 0.31.", "The mean ε₂ of the transitions between bands is already over 1 at 0.3 eV, the lowest energy that is looked at, so no onset is given. A clear window, in which it stays under 1 just above the plasmon, is looked for only where the plasmon lies under 5 eV.", "The absorption of a small sphere of it in water has no strong, clear peak between 0.5 and 5 eV, but rises to 56 μm² per μm³ by 5 eV. The sphere's plasmon needs ε₁ near −3.5 and a small ε₂.", "The remaining notes are on the crystal's structure and ground state.", "DFT often gives a metal weak moments that the real one lacks, so this one's may not be real."]}, "run_times": {"this_property": ["r²SCAN single point with independent-particle optics (8 atoms, 500 k-points, 132 bands, k·p interpolation between the k-points, spin-polarised): 1.7 min on 4 vCPUs (AMD EPYC)."]}}